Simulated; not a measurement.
{"formula": "Ba5SnTe6", "space_group": "C2/m", "property": "point defect", "of": {"defect": "La on Ba's site", "site": ["Ba", "2a", 0, 0, 0]}, "method": {"name": "HSE06 supercell at one k-point, with the atoms held where r²SCAN+rVV10 left them after a search in PBEsol, and corrected for its size", "program": "VASP 6.6.1, with our DFT code for the band gap and the permittivities, and pydefect 0.10.1 for the correction"}, "notes": ["Charges from +2 to −1 were calculated, in a supercell of 48 atoms whose images lie 12.9 Å apart. There, at one mean-value k-point, away from Γ, VASP relaxed 14 defect structures with PBEsol, and then, with r²SCAN+rVV10, the best at each charge that the defect held. A relaxation stops, often at its first step in the second functional, once it is predicted to gain under 4 meV more in the first or 8 meV in the second, and that gain is counted. One that runs out of steps may have up to 50 meV left. The size correction (after Kumagai and Oba) uses a static permittivity of 24 to 33 by axis. Of three sites it is on the one that is lowest at a charge of +1, by 0.01 and 0.01 eV in PBEsol. Its other charges were started only there, and on another site its levels may differ.", "Only the nearest neighbours are listed, so longer bonds may be left out.", "A shallow level's depth isn't the hybrid's own, since the model takes its mass and permittivity from the study in r²SCAN.", "The remaining notes are on the crystal's structure and ground state.", "The gap in r²SCAN+rVV10 is typically 20 to 30% too narrow, by our tests.", "With spin–orbit coupling a gap in r²SCAN+rVV10 is usually too narrow, so it needn't be nearer the real one than the gap without."], "caution": "Some of these results are doubtful; see the notes after them.", "values": {"host_band_gap_eV": 2.3, "stable_charges": [1, 0], "transition_levels": [{"charges": "+1/0", "above_valence_band_eV": 2.3, "below_conduction_band_eV": 0.0, "kind": "shallow donor"}]}, "structure": {"cell": {"a": 8.472, "b": 14.67, "c": 8.472, "beta": 109.51}, "sites": [["Ba", "2a", 0, 0, 0], ["Ba", "4g", 0, 0.3315, 0], ["Ba", "4h", 0, 0.1661, 0.5], ["Sn", "2d", 0, 0.5, 0.5], ["Te", "4i", 0.2618, 0, 0.7429], ["Te", "8j", 0.2403, 0.34, 0.7414]], "relaxed_in": "r²SCAN+rVV10", "starting_structure": "a calculated one from the Alexandria database"}, "ground_state": {"method": "r²SCAN+rVV10", "program": "our DFT code", "energy_above_hull_meV_per_atom": 37, "magnetic_order": "none"}, "notes_on_the_results": {"notes": ["VASP then ran HSE06 on three of the defect's structures and on the perfect cell, with the atoms held. Those are the states that were stable in r²SCAN or might become so, with any other spin that lay lowest in PBEsol but that neither of the two could hold, and the hybrid hasn't tested any other charge. The valence-band top is the perfect cell's highest level, moved by r²SCAN's step from its k-point to the true top, and the gap of 2.3 eV is HSE06's by our DFT code. These values leave out spin–orbit coupling, which narrows the ground state's gap by 0.13 eV.", "A carrier is widely spread in the hybrid. In so small a cell its exchange with itself and the size correction then make its level too deep, so that isn't settled.", "A charge of +2 isn't counted, since its last carriers are probably the band's own, which only so small a cell holds near the defect.", "As the Fermi level rises through the gap, the defect's charge seems to go from +2 to +1, then 0. (+2/+1) isn't settled, and came out 0.08 eV above the valence-band top and 2.22 eV below the conduction-band bottom. (+1/0) is shallow: no deeper state of its electron was found, and a hydrogen-like model with a calculated band mass of 0.4 free-electron masses binds it by under 0.01 eV. No negative state was found to be stable in the gap.", "Counting from the valence-band top, the study from r²SCAN+rVV10's energies, in the same gap, has (+1/0) shallow, under 0.01 eV from the conduction-band bottom by a hydrogen-like model.", "At a charge of +1, it has 6 Te at 3.26 to 3.31 Å, where Ba had 6 Te at 3.45 to 3.59 Å. At a charge of +2, with one unpaired electron and 48% of the atoms' spin on two Sn and four Te, it has 6 Te at 3.26 to 3.31 Å, where Ba had 6 Te at 3.45 to 3.59 Å.", "At a charge of +2 a carrier has a wide orbital, which in so small a cell gains up to 0.07 eV too much by exchange with itself, so it may be bound that much less.", "Where La has a partly filled d or f shell, its levels are less sure, since its structures and spins come from semilocal functionals, and a hybrid too can misplace such a shell. That near the valence-band top, and at so high a charge, (+2/+1) may not lie in the gap at all, given the error of the correction for the cell's size. At a charge of −1 the extra electrons spread widely from each of the search's usual starting structures that settled in PBEsol, whose conduction band lies too low. So four distorted starting structures were relaxed again at a k-point where that band lies 0.37 eV higher. None gave a settled structure with those electrons localised in the gap. A DX centre isn't ruled out."], "on_the_method": {"known_error": "Twenty donors' levels were 0.13 eV from measured ones on average, but the eight deeper than 0.1 eV were 0.3 off and the worst 1.2."}}, "run_times": {"this_property": ["Our DFT code, r²SCAN single point, 2 runs (12 atoms): 12 s (3×3×3 k-mesh) and 26 s (84 k-points) on 4 vCPUs (AMD EPYC).", "Our DFT code, r²SCAN single point with band energies, 2 runs (12 atoms, 3×3×3 k-mesh): 12 s (bands at 37 k-points) and 16 s (bands at 52 k-points) on 16 vCPUs (AMD EPYC).", "Our DFT code, r²SCAN single point with band energies (12 atoms, 3×3×3 k-mesh, bands at 10 k-points): 16 s on 4 vCPUs (AMD EPYC).", "Our DFT code, HSE06 single point with band energies, 2 runs (12 atoms, 3×3×3 k-mesh): 2.9 min (bands at 1 k-point) and 3.9 min (bands at 4 k-points) on 16 vCPUs (AMD EPYC).", "Our DFT code, r²SCAN single point with band energies (12 atoms, 36 k-points, bands at 4 k-points): 23 s on 4 vCPUs (AMD EPYC).", "Our DFT code, r²SCAN DFPT Γ-point phonons, permittivity and Born charges with their ground state (12 atoms, 32 k-points, further k-points of its own for the field's response): 67 s on 16 vCPUs (AMD EPYC).", "Our DFT code, r²SCAN DFPT Γ-point phonons with their ground state (12 atoms, 5×5×5 k-mesh): 1.8 min on 16 vCPUs (AMD EPYC).", "pydefect, finite-size charge corrections, 17 runs: 2 s each on 4 vCPUs, summing to 34 s.", "Its runs, timed or not, include those on the perfect crystal, and the semilocal search for the defect's structures."]}}